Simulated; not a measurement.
{"formula": "GeO2", "space_group": "P4_2/mnm", "property": "the elastic constants, and the bulk, shear and Young's moduli", "method": {"name": "small strains, starting from the crystal as relaxed in PBE+D3", "program": "our DFT code", "run_in": "PBE+D3", "as_run": ["Our DFT code strained the relaxed crystal, in PBE+D3."], "by_quantity": ["bulk modulus: PBE+D3, Hill's mean"], "in_general": "The cell is strained slightly along each independent direction, its atoms are relaxed, and the elastic constants are read from the stresses, in the ground state's own method and magnetic order. The moduli are Hill's means for a dense polycrystal at 0 K. They say how a perfect crystal gives at first, and nothing of when it yields or breaks. Our DFT code, VASP or ABINIT gives the forces and stresses, and our own scripts fit the constants to them. Outside our DFT code they also relax the atoms, and they correct VASP's stress for its cutoff."}, "notes": ["Our DFT code strained the relaxed crystal, in PBE+D3."], "values": {"bulk_modulus_in_GPa": 217, "shear_modulus_in_GPa": 127, "Young's_modulus_in_GPa": 319}, "structure": {"cell": {"a": 4.453, "c": 2.899}, "sites": [["Ge", "2a", 0, 0, 0], ["O", "4f", 0.3064, 0.3064, 0]], "relaxed_in": "PBE+D3", "starting_structure": "a measured one from the Crystallography Open Database"}, "notes_on_the_results": {"notes": ["Elastic constants in GPa (atoms relaxed under strains of about 1%, x along a and y in the plane of a and b): C₁₁ = 274, C₁₂ = 163, C₁₃ = 157, C₃₃ = 514, C₄₄ = 137, C₆₆ = 238.", "A polycrystal, by Hill's mean: bulk modulus 217 GPa, shear modulus 127 GPa, Young's modulus 319 GPa, Poisson's ratio 0.26."]}, "run_times": {"this_calculation": ["Our DFT code, PBE+D3 relaxation in a fixed cell for the elastic constants, 5 runs (6 atoms, 300 k-points): from 1 s (1 step) to 6 s (3 steps) on 4 vCPUs, summing to 22 s."]}}